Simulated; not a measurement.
{"formula": "TaFeSi", "space_group": "P-62m", "property": "electric field gradients and quadrupole couplings", "method": {"name": "r²SCAN", "program": "dft", "known_error": "In our tests on 74 crystals, none a known magnet or with a U, 83 quadrupole couplings lay typically 10% from the measured ones, but small ones can be far off, and in four salts with nearly degenerate d orbitals Fe's Mössbauer splittings were mostly 1.6 to 3 times too large."}, "notes": ["The gradients are for atoms at rest. Vzz is the tensor's principal value of largest size. A coupling is the size of eQVzz/h, for the isotope's tabulated quadrupole moment Q (Stone, IAEA, INDC(NDS)-0833, 2021). A site's number counts its element's sites in the structure's order.", "Spin–orbit coupling is left out, which can move the gradients at and beside Ta. In our tests it moved some heavy elements' by next to nothing, and Bi's in Bi₂Se₃ by over half.", "The remaining notes are on the crystal's structure and ground state.", "r²SCAN puts the magnetic metals Cr, Fe and Co too low in energy beside many of their compounds, so one that has been made can seem unstable, most of all where that element is among its competing phases.", "r²SCAN can give a metal moments that are too large, or that the real one lacks, and can choose the wrong order."], "caution": "Some of these results are doubtful; see the notes after them.", "values": {"sites": {"Ta": {"Vzz_1e21_V_per_m2": 6.04, "asymmetry": 0.78, "Vzz_axis": "at right angles to c", "isotope": "181Ta", "quadrupole_coupling_size_MHz": 463, "highest_NQR_line_MHz": 92.7}, "Fe": {"Vzz_1e21_V_per_m2": -1.5, "asymmetry": 0.81}, "Si1": {"Vzz_1e21_V_per_m2": 0.21, "asymmetry": 0.69}, "Si2": {"Vzz_1e21_V_per_m2": -0.51, "asymmetry": 0.62}}}, "structure": {"cell": {"a": 6.369, "c": 3.49}, "sites": [["Ta", "3f", 0.4108, 0, 0], ["Fe", "3g", 0.7483, 0, 0.5], ["Si", "1a", 0, 0, 0], ["Si", "2d", "1/3", "2/3", 0.5]], "relaxed_in": "r²SCAN", "starting_structure": "a calculated one from the Open Quantum Materials Database"}, "ground_state": {"method": "r²SCAN", "program": "dft", "energy_above_hull_meV_per_atom": 8, "magnetic_order": "antiferromagnetic"}, "notes_on_the_results": {"notes": ["By Löwdin's projections, Ta's d orbitals hold 4.27 electrons, and dxy + dx²−y² − (dxz + dyz)/2 − dz² is +0.01, with z along the axis of Vzz. These counts move charge from anions to cations, so they compare only between sites with like neighbours, and to about 0.03 electron. A positive imbalance makes Vzz more positive, but uneven p orbitals, which aren't counted, often outweigh it.", "At Fe, Si1 and Si2, a coarser mesh of k-points may change the gradient by up to a quarter, or by 0.04 × 10²¹ V/m² where it is small.", "The gradients are those of the magnetic state, whose order, uneven filling of the orbitals or slight distortion can give a site a gradient or an asymmetry that the structure's symmetry forbids. Where it makes a site's atoms differ, the largest is given. Vzz runs from +4.95 to +6.04 at Ta and from −1.50 to +1.06 at Fe. An NQR line leaves out the hyperfine field of that order, which would split it.", "Where the asymmetry is near 1, Vzz's sign and axis say little.", "The remaining notes are on the crystal's structure and ground state.", "The crystal lies 8 meV per atom above another structure of this formula, one from the Materials Project in space group Pnma.", "A non-collinear magnetic order, of which none was calculated, is likely to be lower.", "In its magnetic order, a distortion shifts atoms by up to 0.02 Å, which is averaged out in the structure that is given."]}, "run_times": {"this_property": ["r²SCAN single point with electric field gradients, 2 runs (18 atoms, spin-polarised): 1.7 min (360 k-points) and 2.9 min (728 k-points) on 16 vCPUs (AMD EPYC).", "r²SCAN single point (18 atoms, 360 k-points, spin-polarised): 2.0 min on 16 vCPUs (AMD EPYC).", "Together these used 1.8 vCPU-hours."]}}